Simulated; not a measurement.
{"formula": "InNbO4", "space_group": "P2/c", "property": "effective masses", "method": {"name": "r²SCAN without spin–orbit coupling or phonons, as the bare bands' conductivity masses, averaged over each edge's carriers at 300 K", "program": "The DFT code and BoltzTraP2 26.3.1", "known_error": "In our tests against HSE06 with spin–orbit coupling, r²SCAN's mean masses were 8% off for the electrons of 12 semiconductors and 13% off for the holes of nine, which were mostly too light."}, "notes": ["A carrier's mass is the harmonic mean over directions.", "The distance to the next band is the least at one k-point, among the states within 0.1 eV of the edge.", "Coordinates of k are in the reciprocal axes of the conventional cell.", "The remaining notes are on the crystal's structure and ground state.", "In a wide-gap oxide of Ti, V, Nb, Ta, Mo or W, the gap in r²SCAN is typically 0 to 15% below the measured edge of absorption, by our tests."], "values": {"electron_mass_mₑ": 1.6, "electron_masses_by_direction_mₑ": {"at 27° from a": 1.2, "at 27° from the normal to the ab plane": 1.7, "along b": 2.1}, "electron_density_of_states_mass_mₑ": 3.0, "effective_density_of_conduction_states_at_300_K_per_cm3": 1.3e+20, "conduction_bottom_at": "near k = (0.16, 0, 0.49)", "distance_to_the_next_conduction_band_eV": 0.07, "hole_mass_mₑ": 2.7, "hole_masses_by_direction_mₑ": {"at 13° from the normal to the ab plane": 2.1, "at 13° from a": 2.9, "along b": 3.1}, "hole_density_of_states_mass_mₑ": 4.2, "effective_density_of_valence_states_at_300_K_per_cm3": 2.2e+20, "valence_top_at": "near k = (0.31, 0, −0.26)", "distance_to_the_next_valence_band_eV": 0.01}, "structure": {"cell": {"a": 4.859, "b": 5.797, "c": 5.153, "beta": 91.02}, "sites": [["In", "2e", 0, 0.1812, 0.25], ["Nb", "2f", 0.5, 0.6783, 0.25], ["O", "4g", 0.2404, 0.1188, 0.5985], ["O", "4g", 0.2851, 0.3974, 0.0615]], "relaxed_in": "r²SCAN", "starting_structure": "a measured one from the Crystallography Open Database"}, "ground_state": {"method": "r²SCAN", "program": "dft", "energy_above_hull_meV_per_atom": 0, "magnetic_order": "none"}, "run_times": {"this_property": ["r²SCAN single point with band energies, 2 runs (12 atoms, 72 k-points): 8 s (bands at 2 k-points) and 19 s (bands at 111 k-points) on 4 vCPUs (Intel Xeon).", "r²SCAN single point with band energies, 4 runs (12 atoms, 72 k-points): from 7 s (bands at 286 k-points) to 18 s (bands at 320 k-points) on 16 vCPUs, summing to 51 s.", "BoltzTraP2, band interpolation and Boltzmann transport (12 atoms, 6 bands, 615 irreducible k-points): 9 s on 4 vCPUs (AMD EPYC).", "Together these used 16 vCPU-minutes."]}}